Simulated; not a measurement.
{"formula": "CsLi3Ca4Br12", "space_group": "Im-3", "property": "Bader charges", "method": {"name": "r²SCAN+rVV10, with Bader's analysis of the density", "program": "our DFT code", "known_error": "In our tests on over 100 crystals, our DFT code's and VASP's mean charges of an element differed by 0.01 e in the median, and by about 0.3 e at most, in perchlorates, where our DFT code's match a calculation with all the electrons."}, "notes": ["A Bader charge is not an oxidation state: in a salt it's usually smaller, and in an alloy it also counts how the atoms share the space.", "Our own script averages the atoms' charges, and gives any maximum of the density on a bond between two like atoms of a non-metal or metalloid to those atoms.", "The remaining notes are on the crystal's structure and ground state.", "The gap of a halide in r²SCAN+rVV10 is typically 25 to 35% too narrow, by our tests."], "values": {"mean_charges_e": {"Cs": 0.84, "Li": 0.92, "Ca": 1.56, "Br": -0.82}, "mean_basin_volumes_Å3": {"Cs": 36.9, "Li": 4.7, "Ca": 13.6, "Br": 41.2}}, "structure": {"cell": {"a": 10.622}, "sites": [["Cs", "2a", 0, 0, 0], ["Li", "6b", 0, 0.5, 0.5], ["Ca", "8c", 0.25, 0.25, 0.25], ["Br", "24g", 0, 0.173, 0.3173]], "relaxed_in": "r²SCAN+rVV10", "starting_structure": "a calculated one from the Alexandria database"}, "ground_state": {"method": "r²SCAN+rVV10", "program": "our DFT code", "energy_above_hull_meV_per_atom": 36, "magnetic_order": "none"}, "run_times": {"this_property": ["Our DFT code, r²SCAN+rVV10 single point with Bader charges (20 atoms, 4×4×4 k-mesh): 25 s on 4 vCPUs (AMD EPYC)."]}}